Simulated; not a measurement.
{"formula": "NiPt", "space_group": "Pmmm", "property": "relaxed structure and formation energy", "method": {"name": "r²SCAN", "program": "dft", "known_error": "On magnetic metals in our tests, it missed measured formation enthalpies by 0.08 eV per atom and volumes by 2% on average. Its competing phases and elements may have used any of our builds. Put on one zero, their energies agreed within 0.13 meV per atom in nine of ten, but about one magnetic run in fifty ended in another state."}, "notes": ["A learned potential took the relaxation's first steps, and DFT finished it. No distortion of lower symmetry was looked for, except any that an order of spins or orbitals brings, so the crystal may be unstable against one.", "The values with spin–orbit coupling rest on a further run, with no atom moved and the spins started along c. All the others leave it out.", "The hull is built from a list of measured and predicted phases of these elements, in the same method. Most of those were relaxed by a learned potential and then loosely by DFT, which in a few left the potential's cell as it was.", "In our tests the cohesive energies of 22 transition metals missed by 0.4 eV per atom on average, and a compound carries its elements' errors in proportion.", "The states at the Fermi level are averaged over about 0.1 eV.", "A label such as Ni1 counts that element's sites, in the structure's order.", "The formation energy is relative to ferromagnetic fcc Ni and fcc Pt.", "r²SCAN can give a metal moments that are too large, or that the real one lacks, and can choose the wrong order."], "caution": "Some of these results are doubtful; see the notes after them.", "values": {"formation_energy_eV_per_atom": -0.031, "energy_above_hull_meV_per_atom": 101, "cohesive_energy_eV_per_atom": 5.2, "band_gap_eV": 0.0, "states_at_fermi_level_per_eV_per_atom": 1.2, "unenhanced_sommerfeld_coefficient_mJ_per_K2_per_mol_of_atoms": 2.83, "density_g_per_cm3": 16.0, "volume_Å3_per_atom": 13.17, "magnetic_order": "antiferromagnetic", "kind_of_order_is_decided_in_this_method": false, "net_moment_μB_per_formula_unit": 0.0, "formation_energy_with_spin_orbit_eV_per_atom": -0.025, "band_gap_with_spin_orbit_eV": 0.0, "states_at_fermi_level_with_spin_orbit_per_eV_per_atom": 1.19, "dimensions_of_bonding": 3, "is_polar": false, "nearest_neighbours_Å": {"Ni–Ni": 2.41, "Ni–Pt": 2.52, "Pt–Pt": 2.68}, "neighbours": {"Ni1": "8 Ni at 2.41 to 2.68 Å and 4 Pt at 2.59 Å [cuboctahedron]", "Ni2": "7 Ni (1 at 2.41, 4 at 2.52 and 2 at 2.68 Å) and 5 Pt (4 at 2.59 and 1 at 2.95 Å) [cuboctahedron]", "Ni3": "2 Pt at 2.52 and 2.55 Å and 10 Ni (4 at 2.52, 4 at 2.53 and 2 at 2.68 Å) [cuboctahedron]", "Pt1": "10 Ni (2 at 2.55 and 8 at 2.59 Å) and 2 Pt at 2.68 Å [cuboctahedron]", "Pt2": "12 Pt (2 at 2.68, 8 at 2.75 and 2 at 3.24 Å)", "Pt3": "11 Pt (2 at 2.68, 8 at 2.75 and 1 at 3.24 Å) and 1 Ni at 2.95 Å", "Pt4": "5 Ni (1 at 2.52 and 4 at 2.59 Å) and 7 Pt (2 at 2.68, 4 at 2.75 and 1 at 3.24 Å)"}, "lowest_mixture_of_other_formulas": [{"formula": "Ni4Pt3", "space_group": "Immm", "share_of_atoms": 0.636, "formation_energy_eV_per_atom": -0.113, "structure_is_from": "Alexandria"}, {"formula": "Ni3Pt5", "space_group": "P4/mmm", "share_of_atoms": 0.364, "formation_energy_eV_per_atom": -0.125, "structure_is_from": "Alexandria"}], "energy_above_that_mixture_meV_per_atom": 87}, "measured": ["Measured on Pt0.5Ni0.5 (alloy, disordered fcc, Fm-3m): Sommerfeld coefficient 12.81 mJ/(K²·mol of atoms) (polycrystal, disordered, low-temperature specific heat).", "Measured on Pt0.5Ni0.5 (alloy, disordered fcc, Fm-3m): band gap 0 eV (a metal, no gap).", "Measured on NiPt (P4/mmm): formation enthalpy -19 kJ/mol (298 K, calorimetry).", "Measured on NiPt (disordered, Fm-3m): saturation moment per atom 0.25 μB (disordered, vibrating sample magnetometer).", "Measured on Ni0.5Pt0.5 (alloy, Fm-3m): saturation moment per atom 0.22 μB (average moment per atom)."], "structure": {"cell": {"a": 2.68, "b": 3.547, "c": 16.626}, "sites": [["Ni", "2q", 0, 0, 0.0801], ["Ni", "2q", 0, 0, 0.2251], ["Ni", "2t", 0.5, 0.5, 0.1533], ["Pt", "1f", 0.5, 0.5, 0], ["Pt", "1h", 0.5, 0.5, 0.5], ["Pt", "2q", 0, 0, 0.4026], ["Pt", "2t", 0.5, 0.5, 0.3049]], "relaxed_in": "r²SCAN", "before_relaxation": {"source": "a calculated one from the Alexandria database", "space_group": "Pmmm", "cell": {"a": 2.697, "b": 3.639, "c": 16.522}, "sites": [["Ni", "2q", 0, 0, 0.0804], ["Ni", "2q", 0, 0, 0.2278], ["Ni", "2t", 0.5, 0.5, 0.1542], ["Pt", "1f", 0.5, 0.5, 0], ["Pt", "1h", 0.5, 0.5, 0.5], ["Pt", "2q", 0, 0, 0.4036], ["Pt", "2t", 0.5, 0.5, 0.3077]]}}, "notes_on_the_results": {"notes": ["The crystal lies 101 meV per atom above another structure of this formula, one from the Materials Project in space group P4/mmm. That structure has a formation energy of −0.132 eV per atom and 13.1 Å³ per atom, and is listed with 2 atoms in its primitive cell. On its own mesh of k-points, that structure's gap is zero in r²SCAN. The Materials Project or the COD lists a sample in that space group.", "The magnetic order is undecided, since the lowest states are too close to rank with confidence."]}, "run_times": {"relaxation_and_ground_state": ["The learned potential PET-OMat, first guess at the structure, which DFT may not use (12 atoms): 10 s on 4 vCPUs (Intel Xeon).", "r²SCAN single point, 2 runs (12 atoms): 26 s (288 k-points, light settings) and 36 s (60 k-points, spin-polarised) on 4 vCPUs (Intel Xeon).", "r²SCAN single point, 38 runs (spin-polarised): from 15 s (24 atoms, 144 k-points, light settings) to 2.3 min (24 atoms, 260 k-points) on 16 vCPUs, summing to 37 min.", "r²SCAN relaxation, 2 runs (spin-polarised): 11 s (12 atoms, 252 k-points, 5 steps) and 2.6 min (24 atoms, 144 k-points, 6 steps) on 16 vCPUs.", "r²SCAN single point (24 atoms, 144 k-points, spin-polarised, light settings): 24 s on 16 vCPUs (AMD EPYC).", "r²SCAN single point with band energies (24 atoms, 260 k-points, bands at 195 k-points, spin-polarised): 3.7 min on 16 vCPUs (Intel Xeon).", "r²SCAN single point with density of states (24 atoms, 88 k-points, 704-point k-mesh for the density of states, spin-polarised): 2.5 min on 16 vCPUs (Intel Xeon).", "r²SCAN+SOC single point with density of states (24 atoms, 88 k-points, 704-point k-mesh for the density of states): 18 min on 16 vCPUs (Intel Xeon).", "Together these used 17 vCPU-hours."]}}